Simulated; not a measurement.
{"formula": "C4H14Br2N2O", "space_group": "C2/c", "property": "spin–orbit splittings at the band edges", "method": {"name": "r²SCAN with spin–orbit coupling", "program": "dft", "known_error": "In our tests on 11 semiconductors with no atom heavier than tellurium, r²SCAN's split-off energies were typically 5% under the measured ones (in Carrier and Wei, arXiv:cond-mat/0403409), while its gaps are usually too narrow, and its spin splittings have had only one test against measurement (Sakano et al., arXiv:1205.3005)."}, "notes": ["The bands, and so the gap, were made self-consistent with spin–orbit coupling, with no atom moved.", "The crystal has an inversion, which with time reversal keeps every level twofold, so no band's spins are split.", "The remaining notes are on the crystal's structure and ground state.", "In a crystal of molecules, the gap in r²SCAN+rVV10 was typically 35 to 45% narrower than by G₀W₀ in our tests."], "structure": {"cell": {"a": 11.438, "b": 5.717, "c": 13.856, "beta": 109.39}, "sites": [["C", "8f", 0.1525, 0.0801, 0.4837], ["C", "8f", 0.2243, 0.4489, 0.4322], ["H", "8f", 0.0491, 0.2159, 0.7243], ["H", "8f", 0.0866, 0.1767, 0.5102], ["H", "8f", 0.0825, 0.2378, 0.342], ["H", "8f", 0.1131, 0.0891, 0.9542], ["H", "8f", 0.1578, 0.457, 0.9589], ["H", "8f", 0.2233, 0.1232, 0.3639], ["H", "8f", 0.2365, 0.4608, 0.8669], ["O", "4e", 0, 0.891, 0.25], ["N", "8f", 0.168, 0.216, 0.3972], ["Br", "8f", 0.1154, 0.4273, 0.1577]], "relaxed_in": "r²SCAN+rVV10", "starting_structure": "a measured one from the Crystallography Open Database"}, "values": {"r²SCAN_gap_without_the_coupling_eV": 5.32, "r²SCAN_gap_with_the_coupling_eV": 5.23, "valence_top_at": "Γ", "conduction_bottom_at": "Γ", "valence_spin_splitting_meV": 0, "valence_spin_splitting_coefficient_α_eV_Å": 0, "conduction_spin_splitting_meV": 0, "conduction_spin_splitting_coefficient_α_eV_Å": 0}, "ground_state": {"method": "r²SCAN+rVV10", "program": "dft", "energy_above_hull_meV_per_atom": 101, "magnetic_order": "none"}, "notes_on_the_results": {"notes": ["Without the coupling, neither edge is a threefold level that lies clear of the other bands, so no split-off energy is given."]}, "run_times": {"this_property": ["r²SCAN single point (46 atoms, 24 k-points): 9 s on 4 vCPUs (AMD EPYC).", "r²SCAN single point (46 atoms, 120 k-points): 12 s on 16 vCPUs (AMD EPYC).", "r²SCAN single point with band energies, 2 runs (46 atoms, 24 k-points): 7 s (bands at 15 k-points) and 13 s (bands at 65 k-points) on 16 vCPUs (AMD EPYC).", "r²SCAN+SOC single point with band energies (46 atoms, 24 k-points, with a search for the band edges over many further k-points): 12 s on 16 vCPUs (AMD EPYC).", "Together these used 12 vCPU-minutes."]}}